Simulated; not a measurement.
{"formula": "RbLi2AsI6", "space_group": "R-3", "property": "band gap", "method": {"name": "HSE06, without phonons or spin–orbit coupling, but for the values that name the coupling", "program": "dft", "known_error": "In our tests on 150 semiconductors to which it gave 1 to 4 eV, HSE06 missed the measured gap by 0.3 eV on average, and was up to about 1 eV too narrow in ionic ones."}, "notes": ["HSE06's band edges were sought on its k-mesh, at points where the ground state's bands lie at or near their edges, and where its own levels pointed to a narrower gap. So a place that symmetry doesn't fix is usually taken from those bands, and is only rough.", "The change that spin–orbit coupling makes to the gap is from HSE06 made self-consistent with it.", "In our tests on 16 gaps under 4 eV, HSE06 with the coupling was 0.2 eV narrower than measured on average, and it can be 1 eV narrower in an ionic crystal.", "Coordinates of k are in the reciprocal axes of the conventional cell."], "values": {"band_gap_eV": 3.35, "gap_type": "indirect", "valence_top_at": "near k = (0.14, 0.14, 0.5)", "conduction_bottom_at": "zone-boundary point k = (0.5, 0, 0.5)", "least_direct_gap_eV": 3.4, "least_direct_gap_at": "near k = (0.18, 0.07, 1.04)", "band_gap_with_spin_orbit_eV": 3.11, "least_direct_gap_with_spin_orbit_eV": 3.17}, "structure": {"cell": {"a": 7.29, "c": 25.491}, "sites": [["Rb", "3a", 0, 0, 0], ["Li", "6c", 0, 0, 0.1666], ["As", "3b", 0, 0, 0.5], ["I", "18f", 0.0096, 0.3269, 0.4351]], "relaxed_in": "r²SCAN+rVV10", "starting_structure": "a calculated one from the Alexandria database"}, "ground_state": {"method": "r²SCAN+rVV10", "program": "dft", "energy_above_hull_meV_per_atom": 39, "band_gap_eV": 2.86, "band_gap_with_spin_orbit_eV": 2.63, "magnetic_order": "none"}, "run_times": {"this_property": ["HSE06 single point with band energies, 2 runs (10 atoms, bands at 5 k-points): 29 s (16 k-points) and 31 s (25 k-points) on 16 vCPUs (Intel Xeon).", "HSE06+SOC single point with band energies (10 atoms, 16 k-points, bands at 5 k-points): 2.5 min on 32 vCPUs (Intel Xeon).", "Together these used 95 vCPU-minutes."]}}